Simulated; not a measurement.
{"formula": "Li3Sb", "space_group": "P6_3/mmc", "property": "refractive index and optical absorption", "method": {"name": "r²SCAN by independent particles, moved to HSE06's gap, without excitons, local fields, phonons or spin–orbit coupling", "program": "dft", "known_error": "In our tests on 54 crystals with direct gaps over 1.2 eV, it missed the refractive index measured below the gap by 3% on average, while Abbe numbers were about a quarter too high, and absorption near the edge was often only half the measured."}, "notes": ["If p, d or f levels of Sb form a band edge, spin–orbit coupling mixes them, which can shrink the spread between polarisations.", "Coordinates of k are in the reciprocal axes of the conventional cell.", "The remaining notes are on the crystal's structure and ground state.", "With spin–orbit coupling a gap in r²SCAN is usually too narrow, so it needn't be nearer the real one than the gap without."], "caution": "Some of these results are doubtful; see the notes after them.", "values": {"refractive_index_at_long_wavelengths": 2.73, "electronic_permittivity": 7.45, "refractive_index_at_589_nm": 3.18, "refractive_index_at_589_nm_by_polarisation": {"across c": 3.17, "along c": 3.18}, "birefringence_at_long_wavelengths": 0.017, "birefringence_at_589_nm": 0.009, "abbe_number": null, "onset_of_direct_absorption_at_1_per_μm_eV": 2.43, "onset_above_band_gap_eV": 1.48, "onset_of_direct_absorption_at_10_per_μm_eV": 2.71, "direct_absorption_at_589_nm_per_μm": 0, "efficiency_of_an_ideal_solar_cell_0.5_μm_thick_by_direct_absorption_percent": 3.9}, "structure": {"cell": {"a": 4.679, "c": 8.329}, "sites": [["Li", "2b", 0, 0, 0.25], ["Li", "4f", "1/3", "2/3", 0.5877], ["Sb", "2c", "1/3", "2/3", 0.25]], "relaxed_in": "r²SCAN", "starting_structure": "a measured one from the Crystallography Open Database"}, "ground_state": {"method": "r²SCAN", "program": "dft", "energy_above_hull_meV_per_atom": 0, "magnetic_order": "none"}, "notes_on_the_results": {"notes": ["Every transition is moved up by 0.10 eV, which makes the least direct gap 2.43 eV, as in HSE06. The band gap in HSE06 is 0.95 eV, and without phonons nothing is absorbed between the two.", "The transition across r²SCAN's least direct gap, at a point near k = (0.3, 0.29, 0), is allowed: its Kane energy 2|p|²/m is 1.77 eV, as a mean over polarisations (2.7 across c and 0.00 along c).", "Some polarisation reaches 1 per μm at 2.43 eV, and at 2.64 eV all of them do, a spread of 0.21 eV. By axis, it is first reached at 2.43 eV across c and 2.64 eV along c.", "Up to 9 eV, the mean ε₂, smoothed, has a peak of 19 at 3.8 eV.", "The mean index rises by 0.5576 from 656 to 486 nm, for an Abbe number of 3.9, which doesn't count, since the crystal absorbs at or near those wavelengths.", "Sunlight (AM1.5G) offers 51.0 mA/cm² above the band gap of 0.95 eV, of which a film 500 nm thick on a mirror, with no reflection at its front, absorbs 7.0 by direct transitions. With only the radiative loss of a perfect absorber with that gap, a film's efficiency would be 3.9%. With so indirect a gap a real film also absorbs with a phonon's help, as silicon does, and could be far more efficient.", "Spin–orbit coupling, which is left out, narrows the least direct gap by 0.21 eV, and may move the onsets by as much.", "The onsets share the error of HSE06's gap. In our tests on 27 semiconductors to which it gave under 1 eV, HSE06 missed the measured gap by 0.2 eV on average.", "The remaining notes are on the crystal's structure and ground state.", "Without spin–orbit coupling, a narrow gap in r²SCAN of a compound of Sb, Te, Hg or Tl can be too wide as well as too narrow."]}, "run_times": {"this_property": ["HSE06 single point with band energies (8 atoms, 144 k-points, bands at 1 k-point): 13 s on 16 vCPUs (AMD EPYC).", "r²SCAN single point with independent-particle optics, 2 runs (8 atoms, 320 k-points): 5 s (1 k-point for the optics, 14 empty bands) and 1.8 min (32 empty bands) on 4 vCPUs (AMD EPYC).", "Together these used 11 vCPU-minutes."]}}